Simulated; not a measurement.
{"formula": "Ca7Mg2N6", "space_group": "C2/m", "property": "infrared spectrum", "method": {"name": "r²SCAN, from the harmonic vibrations at Γ and the Born charges", "program": "dft", "known_error": "In our tests of r²SCAN on 200 measured infrared and Raman lines of 41 crystals, half of the frequencies were within 1.6% and nine in ten within 7%, soft ones worst, but no intensity was compared with a measurement."}, "notes": ["By symmetry, the optical modes are 11Ag + 10Bg, seen in Raman spectra alone; and 9Au + 12Bu, seen in infrared spectra alone.", "Only a few kinds of bond are examined in naming a mode's motion, so it may also stretch others.", "The lines are at their harmonic, transverse frequencies. Stability away from Γ wasn't calculated. Intensities are areas, averaged over directions and for a mole of the formula as it's written. A relative one has the largest as 100, and is null where symmetry forbids the line. Brackets give the direction of the field that is absorbed. Only the main shares of the kinetic energy are given.", "The remaining notes are on the crystal's structure and ground state.", "The gap in r²SCAN is typically 20 to 30% too narrow, by our tests."], "caution": "Some of these results are doubtful; see the notes after them.", "values": {"infrared_active_lines": 21, "strongest_line_cm-1": 364, "its_intensity_km_per_mol": 2841, "total_intensity_km_per_mol": 13881, "highest_polar_longitudinal_frequency_cm-1": 569, "lines": [{"frequency_cm-1": 78, "symmetry": "Bu (⊥ b)", "relative_intensity": 9, "raman_active": false, "kinetic_energy": "Ca 87%"}, {"frequency_cm-1": 82, "symmetry": "Au (∥ b)", "relative_intensity": 10, "raman_active": false, "kinetic_energy": "Ca 77%, N 18%"}, {"frequency_cm-1": 104, "symmetry": "Bg", "relative_intensity": null, "raman_active": true, "kinetic_energy": "Ca 81%, N 18%"}, {"frequency_cm-1": 150, "symmetry": "Bu (⊥ b)", "relative_intensity": 4, "raman_active": false, "kinetic_energy": "Ca 86%"}, {"frequency_cm-1": 160, "symmetry": "Bg", "relative_intensity": null, "raman_active": true, "kinetic_energy": "Ca 67%, N 19%"}, {"frequency_cm-1": 175, "symmetry": "Ag", "relative_intensity": null, "raman_active": true, "kinetic_energy": "Ca 87%"}, {"frequency_cm-1": 176, "symmetry": "Au (∥ b)", "relative_intensity": 0, "raman_active": false, "kinetic_energy": "Ca 99%"}, {"frequency_cm-1": 190, "symmetry": "Bu (⊥ b)", "relative_intensity": 24, "raman_active": false, "kinetic_energy": "Mg 44%, Ca 42%"}, {"frequency_cm-1": 192, "symmetry": "Bg", "relative_intensity": null, "raman_active": true, "kinetic_energy": "Ca 86%"}, {"frequency_cm-1": 201, "symmetry": "Ag", "relative_intensity": null, "raman_active": true, "kinetic_energy": "Ca 77%, Mg 17%"}, {"frequency_cm-1": 213, "symmetry": "Au (∥ b)", "relative_intensity": 11, "raman_active": false, "kinetic_energy": "Ca 84%, N 15%"}, {"frequency_cm-1": 222, "symmetry": "Bu (⊥ b)", "relative_intensity": 3, "raman_active": false, "kinetic_energy": "Ca 95%"}, {"frequency_cm-1": 238, "symmetry": "Bg", "relative_intensity": null, "raman_active": true, "kinetic_energy": "Ca 85%"}, {"frequency_cm-1": 250, "symmetry": "Bg", "relative_intensity": null, "raman_active": true, "kinetic_energy": "Ca 95%"}, {"frequency_cm-1": 253, "symmetry": "Bu (⊥ b)", "relative_intensity": 3, "raman_active": false, "kinetic_energy": "Ca 88%"}, {"frequency_cm-1": 257, "symmetry": "Ag", "relative_intensity": null, "raman_active": true, "kinetic_energy": "Ca 61%, N 38%"}, {"frequency_cm-1": 275, "symmetry": "Ag", "relative_intensity": null, "raman_active": true, "kinetic_energy": "Ca 71%"}, {"frequency_cm-1": 275, "symmetry": "Au (∥ b)", "relative_intensity": 0, "raman_active": false, "kinetic_energy": "Ca 73%, N 23%"}, {"frequency_cm-1": 281, "symmetry": "Bu (⊥ b)", "relative_intensity": 9, "raman_active": false, "kinetic_energy": "Ca 86%"}, {"frequency_cm-1": 285, "symmetry": "Bg", "relative_intensity": null, "raman_active": true, "kinetic_energy": "N 64%, Ca 36%"}, {"frequency_cm-1": 301, "symmetry": "Ag", "relative_intensity": null, "raman_active": true, "kinetic_energy": "Ca 47%, N 33%, Mg 19%"}, {"frequency_cm-1": 313, "symmetry": "Au (∥ b)", "relative_intensity": 12, "raman_active": false, "kinetic_energy": "Ca 54%, N 45%"}, {"frequency_cm-1": 318, "symmetry": "Bu (⊥ b)", "relative_intensity": 79, "raman_active": false, "kinetic_energy": "N 56%, Ca 30%"}, {"frequency_cm-1": 333, "symmetry": "Au (∥ b)", "relative_intensity": 30, "raman_active": false, "kinetic_energy": "Ca 37%, Mg 32%, N 31%"}, {"frequency_cm-1": 339, "symmetry": "Ag", "relative_intensity": null, "raman_active": true, "kinetic_energy": "Mg 46%, Ca 37%, N 17%"}, {"frequency_cm-1": 354, "symmetry": "Bg", "relative_intensity": null, "raman_active": true, "kinetic_energy": "N 81%", "motion": "turns Mg₂N₆ groups"}, {"frequency_cm-1": 364, "symmetry": "Bu (⊥ b)", "relative_intensity": 100, "raman_active": false, "kinetic_energy": "N 73%, Ca 18%"}, {"frequency_cm-1": 365, "symmetry": "Bg", "relative_intensity": null, "raman_active": true, "kinetic_energy": "N 45%, Mg 32%, Ca 23%", "motion": "bends Mg₂N₆ groups"}, {"frequency_cm-1": 368, "symmetry": "Ag", "relative_intensity": null, "raman_active": true, "kinetic_energy": "N 70%, Mg 30%"}, {"frequency_cm-1": 377, "symmetry": "Bg", "relative_intensity": null, "raman_active": true, "kinetic_energy": "N 66%, Ca 18%, Mg 15%", "motion": "bends Mg₂N₆ groups"}, {"frequency_cm-1": 378, "symmetry": "Ag", "relative_intensity": null, "raman_active": true, "kinetic_energy": "Mg 51%, N 34%", "motion": "stretches Mg–N"}, {"frequency_cm-1": 380, "symmetry": "Bu (⊥ b)", "relative_intensity": 36, "raman_active": false, "kinetic_energy": "N 94%"}, {"frequency_cm-1": 390, "symmetry": "Bu (⊥ b)", "relative_intensity": 43, "raman_active": false, "kinetic_energy": "Mg 61%, N 26%"}, {"frequency_cm-1": 426, "symmetry": "Bu (⊥ b)", "relative_intensity": 22, "raman_active": false, "kinetic_energy": "N 68%, Mg 21%", "motion": "stretches Mg–N"}, {"frequency_cm-1": 431, "symmetry": "Ag", "relative_intensity": null, "raman_active": true, "kinetic_energy": "N 98%"}, {"frequency_cm-1": 432, "symmetry": "Au (∥ b)", "relative_intensity": 83, "raman_active": false, "kinetic_energy": "N 56%, Mg 42%", "motion": "stretches Mg–N antisymmetrically"}, {"frequency_cm-1": 445, "symmetry": "Au (∥ b)", "relative_intensity": 1, "raman_active": false, "kinetic_energy": "N 96%", "motion": "bends Mg₂N₆ groups"}, {"frequency_cm-1": 466, "symmetry": "Au (∥ b)", "relative_intensity": 2, "raman_active": false, "kinetic_energy": "N 93%", "motion": "bends Mg₂N₆ groups"}, {"frequency_cm-1": 467, "symmetry": "Bu (⊥ b)", "relative_intensity": 7, "raman_active": false, "kinetic_energy": "N 95%", "motion": "stretches Mg–N"}, {"frequency_cm-1": 470, "symmetry": "Bg", "relative_intensity": null, "raman_active": true, "kinetic_energy": "N 88%", "motion": "stretches Mg–N antisymmetrically"}, {"frequency_cm-1": 476, "symmetry": "Ag", "relative_intensity": null, "raman_active": true, "kinetic_energy": "N 90%"}, {"frequency_cm-1": 530, "symmetry": "Ag", "relative_intensity": null, "raman_active": true, "kinetic_energy": "N 95%", "motion": "stretches Mg–N"}]}, "structure": {"cell": {"a": 6.076, "b": 12.546, "c": 6.393, "beta": 94.23}, "sites": [["Ca", "2a", 0, 0, 0], ["Ca", "4h", 0, 0.123, 0.5], ["Ca", "8j", 0.1515, 0.328, 0.8261], ["Mg", "4i", 0.3786, 0, 0.6721], ["N", "4i", 0.2568, 0, 0.3416], ["N", "8j", 0.2412, 0.3554, 0.1966]], "relaxed_in": "r²SCAN", "starting_structure": "a calculated one from the Alexandria database"}, "ground_state": {"method": "r²SCAN", "program": "dft", "energy_above_hull_meV_per_atom": 81, "magnetic_order": "none"}, "notes_on_the_results": {"notes": ["The second strongest line, at 432 cm⁻¹, is 83% as strong as the strongest, so a small error could make them change places.", "The Born charges, as means over directions and each element's atoms, are 2.06 for Ca, 1.67 for Mg and −2.96 for N. A line's dipole needn't follow from the mean Born charges, since their principal values run from 1.69 to 2.71 for Ca."]}, "run_times": {"this_property": ["r²SCAN DFPT Γ-point phonons, permittivity and Born charges with their ground state (15 atoms, 81 k-points, further k-points of its own for the field's response): 3.3 min on 16 vCPUs (Intel Xeon)."]}}